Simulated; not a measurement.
{"formula": "CaFe4Ge6", "space_group": "I-42m", "property": "magnetic moments under pressure", "method": {"name": "r²SCAN, from cells of slightly less and more volume with the shape and atoms relaxed, at 0 K", "program": "dft", "known_error": "In our tests of r²SCAN on three strongly magnetic metals, the net moment's fall with pressure was within 12% of the measured one in two of them, but three times too small in YFe₂, and in 29 crystals whose d ln m/d ln V was 1 or more, another meta-GGA found no magnetic order in half, and typically differed by a factor of two in the rest."}, "notes": ["The remaining notes are on the crystal's structure and ground state.", "r²SCAN puts the magnetic metals Cr, Fe and Co too low in energy beside many of their compounds, so one that has been made can seem unstable, most of all where that element is among its competing phases.", "r²SCAN can give a metal moments that are too large, or that the real one lacks, and can choose the wrong order."], "caution": "Some of these results are doubtful; see the notes after them.", "values": {"log_moment_slope_with_log_volume": 2.5, "hydrostatic_bulk_modulus_GPa": 99.1}, "structure": {"cell": {"a": 6.289, "c": 8.77}, "sites": [["Ca", "2a", 0, 0, 0], ["Fe", "8i", 0.1581, 0.1581, 0.4156], ["Ge", "4c", 0, 0.5, 0], ["Ge", "8i", 0.1866, 0.1866, 0.703]], "relaxed_in": "r²SCAN", "starting_structure": "a calculated one from the Open Quantum Materials Database"}, "ground_state": {"method": "r²SCAN", "program": "dft", "energy_above_hull_meV_per_atom": 132, "magnetic_order": "antiferromagnetic"}, "notes_on_the_results": {"notes": ["With 2% less and more volume (steps of 0.02 in ln V), and the shape and atoms relaxed, in the same magnetic order, the pressure changes by +2.09 and −1.87 GPa, which is a bulk modulus of 99.1 GPa. Each 1% of volume changes a by 0.35% and c by 0.30%.", "The integral of the spin density's size, which is 0.77 μB per atom, changes by −5.01% when squeezed and by +4.99% when stretched, so d ln m/d ln V is 2.50.", "Its elastic constants didn't settle whether the structure is mechanically stable, and these results are for it with its symmetry kept.", "The remaining notes are on the crystal's structure and ground state.", "In its magnetic order, a distortion shifts atoms by up to 0.05 Å, which is averaged out in the structure that is given."]}, "run_times": {"this_property": ["r²SCAN relaxation in a fixed cell, 6 runs (22 atoms, 256 k-points, spin-polarised): from 83 s (1 step) to 3.6 min (4 steps) on 16 vCPUs (AMD EPYC), summing to 16 min."]}}